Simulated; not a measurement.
{"formula": "Ti6ON", "space_group": "P-31c", "property": "relaxed structure and formation energy", "method": {"name": "r²SCAN", "program": "dft", "known_error": "On compounds other than oxides and halides in our tests, it missed measured formation enthalpies by 0.06 eV per atom and volumes by 1.6% on average. Its competing phases and elements may have used any of our builds. Put on one zero, their energies agreed within 0.13 meV per atom in nine of ten, but about one magnetic run in fifty ended in another state."}, "notes": ["A learned potential took the relaxation's first steps, and DFT finished it. No distortion of lower symmetry was looked for, except any that an order of spins or orbitals brings, so the crystal may be unstable against one.", "The hull is built from a list of measured and predicted phases of these elements, in the same method. Most of those were relaxed by a learned potential and then loosely by DFT, which in a few left the potential's cell as it was.", "In our tests the cohesive energies of 22 transition metals missed by 0.4 eV per atom on average, and a compound carries its elements' errors in proportion.", "The states at the Fermi level are averaged over about 0.1 eV.", "The formation energy is relative to ω-Ti (lower in r²SCAN than its usual form), O₂ molecules and N₂ molecules.", "Our list of phases has no other structure of this formula, so none was compared."], "values": {"formation_energy_eV_per_atom": -1.301, "energy_above_hull_meV_per_atom": 15, "cohesive_energy_eV_per_atom": 5.77, "band_gap_eV": 0.0, "states_at_fermi_level_per_eV_per_atom": 0.68, "unenhanced_sommerfeld_coefficient_mJ_per_K2_per_mol_of_atoms": 1.6, "density_g_per_cm3": 4.82, "volume_Å3_per_atom": 13.66, "magnetic_order": "none", "dimensions_of_bonding": 3, "is_polar": false, "nearest_neighbours_Å": {"Ti–N": 2.06, "Ti–O": 2.08}, "neighbours": {"Ti": "1 N at 2.06 Å, 1 O at 2.08 Å (N–Ti–O 134°) and 12 Ti at 2.89 to 3.05 Å", "O": "6 Ti at 2.08 Å [OTi₆ octahedron]", "N": "6 Ti at 2.06 Å [NTi₆ octahedron]"}, "lowest_mixture_of_other_formulas": [{"formula": "Ti2N", "space_group": "P4_2/mnm", "share_of_atoms": 0.375, "formation_energy_eV_per_atom": -1.458, "structure_is_from": "the Materials Project"}, {"formula": "Ti3O", "space_group": "Cmmm", "share_of_atoms": 0.333, "formation_energy_eV_per_atom": -1.531, "structure_is_from": "our own calculations"}, {"formula": "Ti6O", "space_group": "P-31c", "share_of_atoms": 0.292, "formation_energy_eV_per_atom": -0.886, "structure_is_from": "the Materials Project"}], "energy_above_that_mixture_meV_per_atom": 15}, "structure": {"cell": {"a": 5.125, "c": 9.611}, "sites": [["Ti", "12i", 0.0125, 0.337, 0.1249], ["O", "2b", 0, 0, 0], ["N", "2c", "1/3", "2/3", 0.25]], "relaxed_in": "r²SCAN", "before_relaxation": {"source": "a calculated one from the Alexandria database", "space_group": "P-31c", "cell": {"a": 5.138, "c": 9.676}, "sites": [["Ti", "12i", 0.0112, 0.3365, 0.1254], ["O", "2b", 0, 0, 0], ["N", "2c", "1/3", "2/3", 0.25]]}}, "notes_on_the_results": {"notes": ["The Ti₃O in the mixture lies 6 meV per atom below a measured form, which is in space group P-31c (COD 1529954).", "No lower state came from starting with parallel or opposed spins."]}, "run_times": {"relaxation_and_ground_state": ["The learned potential PET-MAD, first guess at the structure, which DFT may not use (16 atoms): 14 s on 4 vCPUs (AMD EPYC).", "r²SCAN single point, 2 runs (16 atoms): 17 s (196 k-points, light settings) and 18 s (48 k-points, spin-polarised) on 4 vCPUs (Intel Xeon).", "r²SCAN single point, 9 runs (16 atoms): from 6 s to 18 s (both of those: 196 k-points, spin-polarised, light settings) on 16 vCPUs (AMD EPYC), summing to 85 s.", "r²SCAN relaxation (16 atoms, 196 k-points, 5 steps): 7 s on 16 vCPUs (AMD EPYC).", "r²SCAN single point with band energies (16 atoms, 256 k-points, bands at 144 k-points): 7 s on 16 vCPUs (AMD EPYC).", "Together these used 30 vCPU-minutes."]}}